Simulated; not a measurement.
{"material": "amorphous SiO₂/largely crystalline HfO₂ with an oxide layer of 50% Ge and 50% Lu", "family": "dipole layers between amorphous silica and largely crystalline hafnia", "design": {"dopant": "Ge", "codopant": "Lu", "share": 50}, "added_cations_1e14_per_cm2": {"Ge": 3.63, "Lu": 3.63}, "method": "Learned potentials made this structure. NEP89 quenched the two films, and PET-MAD relaxed them, and then, with every mass set to 25 u, melted the middle of the stack at 5000 K, held it at 3200 K for 4.5 ps, cooled it to 1400 K in 9 ps and then to 100 K, and relaxed it. r²SCAN at 500 eV (PAW, Γ point, dipole correction) then relaxed it for up to 12 steps, towards 0.12 eV/Å. Atoms tagged 0 stayed where the potentials put them, and those tagged 2 moved as one body. The undoped stacks' and crystalline oxides' values were calculated beforehand in the DFT code, with the same PAW files. A threshold shift is the vacuum step of a blank, which is the same stack with a layer of HfO₂, less this stack's.", "check_against_measurements": "This method missed its check: for six elements, differences between mean shifts were 0.32 V off, where 0.25 was allowed and predicting no change gives 0.44. That supports a large change's direction, and not its size. The other quantities are unchecked. No measured shift was compared for Ge. No measured shift was compared for Lu.", "limits": "There is no silicon channel, gate metal or fixed charge, and the layer was put at the interface by hand. The potentials have no explicit long-range electrostatics. PET-MAD's energies favour large dipoles more than r²SCAN's do, so it probably exaggerates differences between layers. The slab's free faces can set its gap. The melt's height is fixed by an assumed volume for each oxide, which the added thickness mostly repeats.", "note": "This is one small glass. Its step scatters from glass to glass by 0.6 to 1.2 V, depending on the layer, so only the mean of many is a prediction. A state's shares are as the DFT code divides it among the atoms, and another division would give other shares.", "zero_of_the_shifts": "The blank only adds HfO₂ to HfO₂, which should shift nothing, yet its vacuum step lies 0.26 ± 0.05 V from that of the stack with no layer, for an unknown cause. So the zero of these shifts is unsure by about that much, and those from the blank were mostly more negative than the measured ones. This layer's mean shift is negative from the blank and positive from the stack with no layer, so the calculation doesn't show which way it moves a threshold.", "threshold_shift_of_all_cells_V": {"mean": -0.124, "standard_error": 0.075, "cells": 124, "mean_from_the_stack_with_no_layer": 0.142}, "r2SCAN": {"vacuum_step_hafnia_less_silica_eV": 0.317, "slab_gap_eV": 2.154, "highest_filled_state_shares": {"O": 0.94, "Si": 0.0, "Hf": 0.05, "Lu": 0.0, "Ge": 0.0}, "lowest_empty_state_shares": {"O": 0.53, "Si": 0.47, "Hf": 0.0, "Lu": 0.0, "Ge": 0.0}, "threshold_shift_V": -1.957, "largest_force_left_eV_per_angstrom": 0.33, "dopants": {"Ge": {"effective_coordination_number": 3.96, "oxygen_bond_angstrom": 1.757, "share_of_its_oxygens_on_Si": 0.33, "share_of_its_oxygens_on_Hf": 0.6}, "Lu": {"effective_coordination_number": 4.74, "oxygen_bond_angstrom": 2.173, "share_of_its_oxygens_on_Si": 0.59, "share_of_its_oxygens_on_Hf": 0.47}}, "Si_O_Si_bridges": 40, "oxygens_on_one_Si": 16, "O_O_bonds": 0}, "HSE06_on_that_structure": {"vacuum_step_hafnia_less_silica_eV": 0.258, "slab_gap_eV": 3.152}, "structure_from_the_learned_potentials": {"cell_angstrom": [10.5, 10.5, 29.0], "elements": "O O Si O Si O Si O O O O Si O Si O O Si O O O O O O Si O O O O Si O O O Si Si Si O O Si O O Si O Si O O Si Si O O Si O Si Si O Si Si O O O O O O O O O O O Si O O Si Si O O Hf Hf O O O Hf Hf O O O O Hf Hf O Hf O Hf Hf O O O O O O O Hf Hf O O O O O O O O O Hf Hf O O O Hf Hf O O Hf O Hf O O O O Hf O Hf Hf O Hf Hf O O O O O Hf O Hf O O O Lu O Ge O Lu O O Lu O O Ge Ge O Lu O O Ge O O O O O", "tags": "0000110011101101010100000011000010000101101100111010111101000110010010101112212211121221222121112122111121111221121212222122211122211222121212211111111111111111111111", "positions_angstrom": [[2.664, 7.051, 7.528], [5.564, 3.476, 8.0], [6.219, 0.589, 7.03], [2.446, 10.055, 8.94], [4.423, 9.278, 15.521], [6.015, 9.414, 9.899], [6.163, 3.412, 6.499], [1.375, 8.033, 5.495], [5.198, 0.04, 14.877], [6.562, 6.813, 10.047], [8.921, 8.796, 14.64], [8.824, 4.387, 7.317], [6.983, 8.622, 12.89], [5.477, 2.584, 11.433], [7.292, 1.156, 8.142], [0.905, 8.368, 10.309], [5.41, 6.345, 6.006], [4.026, 7.474, 9.637], [6.736, 7.254, 5.696], [7.212, 1.208, 13.768], [0.376, 8.959, 7.747], [8.032, 5.595, 7.997], [9.531, 3.603, 8.557], [0.558, 3.048, 8.579], [3.46, 4.846, 8.578], [6.916, 9.828, 6.295], [9.674, 4.248, 12.174], [5.982, 1.45, 10.389], [0.179, 8.973, 6.148], [4.008, 6.889, 5.312], [3.392, 2.081, 8.6], [5.607, 4.732, 5.682], [9.598, 4.934, 15.768], [7.649, 8.38, 6.487], [3.836, 6.4, 8.455], [9.908, 4.815, 6.176], [5.872, 1.86, 6.032], [5.637, 1.427, 14.102], [5.21, 6.528, 7.604], [8.234, 0.075, 10.736], [9.852, 7.611, 14.051], [7.77, 8.082, 8.097], [5.432, 7.972, 10.4], [9.146, 6.978, 10.0], [9.162, 8.438, 5.849], [3.307, 0.58, 7.977], [7.846, 6.808, 9.064], [9.985, 7.674, 12.396], [5.362, 2.658, 15.126], [0.934, 4.253, 6.071], [1.706, 7.987, 17.194], [4.21, 3.451, 8.863], [6.975, 0.354, 9.784], [4.504, 9.027, 17.127], [1.37, 8.933, 8.946], [5.819, 7.62, 13.269], [0.987, 2.714, 5.449], [4.458, 3.447, 10.47], [1.383, 4.032, 7.6], [1.86, 5.415, 5.438], [4.829, 0.07, 7.726], [1.054, 3.114, 10.117], [4.191, 1.973, 18.87], [2.594, 0.757, 6.522], [7.766, 3.491, 6.518], [4.821, 1.754, 12.702], [0.278, 0.039, 5.642], [2.464, 6.873, 5.908], [4.897, 7.755, 11.921], [0.528, 1.597, 7.831], [10.432, 7.151, 10.932], [1.073, 1.298, 6.301], [2.575, 3.656, 17.013], [1.146, 5.416, 18.542], [9.629, 5.354, 19.17], [2.578, 8.767, 23.268], [1.107, 8.77, 21.874], [0.957, 1.676, 18.586], [9.078, 8.778, 21.667], [2.58, 1.766, 23.267], [9.603, 1.588, 19.478], [6.258, 1.45, 17.473], [2.556, 9.958, 19.375], [1.432, 0.019, 23.688], [7.9, 4.263, 18.557], [2.579, 5.264, 23.265], [10.495, 3.517, 22.152], [2.34, 3.548, 20.198], [7.832, 5.269, 23.252], [3.877, 7.016, 23.638], [5.242, 7.018, 22.162], [2.611, 1.642, 19.806], [3.876, 0.017, 23.643], [2.588, 7.342, 19.688], [2.985, 1.136, 16.54], [0.897, 5.899, 10.733], [9.078, 1.768, 21.67], [6.281, 6.085, 13.6], [1.11, 5.266, 21.869], [5.24, 0.018, 22.164], [3.189, 5.229, 19.707], [1.501, 2.588, 14.621], [5.26, 10.216, 19.83], [5.232, 7.075, 19.916], [3.824, 8.772, 21.682], [10.311, 7.199, 20.072], [7.936, 6.748, 19.297], [5.029, 4.364, 19.736], [9.722, 8.668, 18.058], [6.354, 8.769, 21.868], [5.243, 3.517, 22.162], [4.323, 2.487, 16.984], [10.03, 3.525, 20.03], [6.356, 1.766, 21.875], [9.896, 3.484, 16.593], [10.497, 7.018, 22.15], [4.151, 8.622, 19.103], [9.129, 7.021, 23.62], [6.686, 0.016, 23.686], [7.831, 8.769, 23.254], [9.082, 5.27, 21.667], [2.112, 5.688, 16.855], [1.432, 3.518, 23.688], [9.127, 0.021, 23.63], [3.828, 1.765, 21.681], [10.393, 10.226, 20.061], [8.544, 8.699, 19.639], [8.077, 4.217, 15.26], [7.834, 1.767, 23.258], [10.494, 0.021, 22.155], [3.876, 3.513, 23.638], [6.226, 5.605, 18.658], [7.706, 3.033, 16.981], [6.356, 5.269, 21.868], [6.687, 3.521, 23.683], [1.434, 7.015, 23.683], [7.876, 0.256, 19.853], [9.127, 3.519, 23.623], [1.176, 1.909, 16.511], [3.828, 5.264, 21.681], [1.077, 8.586, 19.122], [1.11, 1.769, 21.873], [6.688, 7.02, 23.681], [6.535, 6.63, 16.873], [8.245, 7.86, 16.645], [7.12, 9.134, 18.073], [0.703, 4.271, 11.422], [8.77, 1.542, 17.755], [7.856, 4.632, 13.132], [0.521, 0.012, 16.053], [5.07, 7.935, 14.724], [5.326, 5.545, 15.535], [0.81, 7.821, 14.687], [2.055, 4.328, 12.528], [6.548, 0.213, 18.678], [1.421, 9.07, 15.788], [9.16, 6.199, 14.491], [8.206, 10.174, 12.874], [3.891, 5.954, 17.72], [5.82, 4.117, 17.1], [1.965, 4.186, 14.257], [6.605, 3.545, 11.995], [0.731, 5.127, 15.249], [9.449, 5.996, 17.039], [2.917, 9.311, 14.966], [3.236, 5.203, 14.963]]}, "structure_after_r2SCAN": {"cell_angstrom": [10.5, 10.5, 29.0], "elements": "O O Si O Si O Si O O O O Si O Si O O Si O O O O O O Si O O O O Si O O O Si Si Si O O Si O O Si O Si O O Si Si O O Si O Si Si O Si Si O O O O O O O O O O O Si O O Si Si O O Hf Hf O O O Hf Hf O O O O Hf Hf O Hf O Hf Hf O O O O O O O Hf Hf O O O O O O O O O Hf Hf O O O Hf Hf O O Hf O Hf O O O O Hf O Hf Hf O Hf Hf O O O O O Hf O Hf O O O Lu O Ge O Lu O O Lu O O Ge Ge O Lu O O Ge O O O O O", "tags": "0000110011101101010100000011000010000101101100111010111101000110010010101112212211121221222121112122111121111221121212222122211122211222121212211111111111111111111111", "positions_angstrom": [[2.664, 7.051, 7.528], [5.564, 3.476, 8.0], [6.219, 0.589, 7.03], [2.446, 10.055, 8.94], [5.186, 9.493, 15.293], [6.108, 9.388, 9.809], [6.163, 3.412, 6.499], [1.375, 8.033, 5.495], [6.069, 0.207, 14.656], [6.575, 6.764, 9.987], [9.516, 9.112, 14.299], [8.824, 4.387, 7.317], [7.48, 8.636, 12.516], [5.677, 2.639, 11.28], [7.292, 1.156, 8.142], [1.112, 8.175, 10.151], [5.41, 6.345, 6.006], [4.071, 7.476, 9.638], [6.736, 7.254, 5.696], [7.813, 1.546, 13.243], [0.376, 8.959, 7.747], [8.032, 5.595, 7.997], [9.531, 3.603, 8.557], [0.558, 3.048, 8.579], [3.46, 4.846, 8.578], [6.916, 9.828, 6.295], [10.002, 4.188, 12.28], [6.008, 1.364, 10.338], [0.179, 8.973, 6.148], [4.008, 6.889, 5.312], [3.392, 2.081, 8.6], [5.607, 4.732, 5.682], [10.348, 5.178, 15.538], [7.649, 8.38, 6.487], [3.836, 6.4, 8.455], [9.908, 4.815, 6.176], [5.872, 1.86, 6.032], [6.301, 1.626, 13.868], [5.21, 6.528, 7.604], [8.421, 0.104, 10.465], [10.42, 7.86, 13.81], [7.77, 8.082, 8.097], [5.523, 7.971, 10.364], [9.178, 7.028, 9.948], [9.162, 8.438, 5.849], [3.307, 0.58, 7.977], [7.876, 6.807, 9.053], [10.31, 7.57, 12.204], [6.327, 2.919, 14.85], [0.934, 4.253, 6.071], [2.404, 8.138, 16.739], [4.21, 3.451, 8.863], [7.049, 0.331, 9.695], [5.235, 9.288, 16.891], [1.514, 8.817, 8.811], [6.37, 7.653, 13.071], [0.987, 2.714, 5.449], [4.512, 3.427, 10.445], [1.383, 4.032, 7.6], [1.86, 5.415, 5.438], [4.829, 0.07, 7.726], [1.1, 2.993, 10.095], [4.959, 2.162, 18.492], [2.594, 0.757, 6.522], [7.766, 3.491, 6.518], [5.191, 1.948, 12.692], [0.278, 0.039, 5.642], [2.464, 6.873, 5.908], [5.181, 7.792, 11.935], [0.528, 1.597, 7.831], [10.566, 7.035, 10.729], [1.073, 1.298, 6.301], [3.326, 3.862, 16.658], [2.01, 5.63, 18.338], [10.494, 5.579, 18.939], [3.482, 9.022, 22.912], [2.012, 9.026, 21.519], [1.822, 1.901, 18.219], [9.983, 9.034, 21.312], [3.484, 2.021, 22.912], [10.473, 1.823, 19.113], [7.075, 1.682, 17.171], [3.384, 10.208, 19.033], [2.337, 0.274, 23.333], [8.75, 4.443, 18.348], [3.483, 5.519, 22.91], [11.4, 3.772, 21.797], [3.206, 3.796, 19.886], [8.737, 5.524, 22.896], [4.781, 7.271, 23.282], [6.146, 7.273, 21.807], [3.424, 1.89, 19.505], [4.78, 0.272, 23.287], [3.436, 7.621, 19.296], [3.856, 1.44, 16.001], [0.834, 5.697, 10.328], [9.983, 2.023, 21.314], [6.844, 6.123, 13.406], [2.015, 5.521, 21.514], [6.144, 0.273, 21.809], [4.025, 5.488, 19.374], [2.145, 2.863, 14.228], [6.122, 10.524, 19.56], [6.054, 7.276, 19.597], [4.729, 9.027, 21.326], [11.195, 7.481, 19.718], [8.799, 6.984, 19.067], [5.865, 4.558, 19.417], [10.515, 8.927, 17.701], [7.259, 9.024, 21.513], [6.147, 3.772, 21.806], [5.119, 2.757, 16.67], [10.935, 3.743, 19.704], [7.261, 2.021, 21.52], [10.789, 3.742, 16.314], [11.402, 7.273, 21.795], [5.005, 8.913, 18.889], [10.034, 7.276, 23.265], [7.59, 0.271, 23.331], [8.736, 9.024, 22.898], [9.987, 5.525, 21.312], [2.748, 5.86, 16.558], [2.336, 3.773, 23.333], [10.032, 0.276, 23.275], [4.733, 2.02, 21.326], [11.257, 10.46, 19.693], [9.404, 8.956, 19.324], [8.866, 4.424, 15.092], [8.738, 2.022, 22.902], [11.398, 0.276, 21.799], [4.781, 3.768, 23.282], [7.141, 5.804, 18.469], [8.487, 3.26, 16.753], [7.261, 5.524, 21.512], [7.592, 3.776, 23.328], [2.339, 7.27, 23.328], [8.746, 0.519, 19.53], [10.031, 3.774, 23.268], [1.996, 2.153, 16.139], [4.733, 5.519, 21.326], [1.912, 8.838, 18.702], [2.015, 2.024, 21.517], [7.592, 7.275, 23.326], [7.322, 6.849, 16.721], [9.029, 8.008, 16.375], [7.89, 9.343, 17.825], [0.931, 4.244, 11.345], [9.608, 1.762, 17.406], [8.066, 4.3, 13.041], [1.362, 0.247, 15.712], [5.837, 8.101, 14.587], [5.91, 5.88, 15.491], [1.459, 8.221, 14.14], [2.421, 4.668, 12.172], [7.403, 0.458, 18.379], [2.175, 9.275, 15.365], [9.758, 6.609, 14.598], [8.66, 10.264, 12.569], [4.57, 6.144, 17.309], [6.613, 4.36, 16.862], [2.611, 4.472, 13.903], [6.876, 3.642, 11.523], [1.401, 5.458, 14.868], [10.314, 6.172, 16.892], [3.723, 9.512, 14.634], [3.924, 5.417, 14.582]]}, "run_times": ["melt and quench of 2 cells with the learned potential PET-MAD, 64 runs (166 atoms): 2,081 to 5,269 s each on 4 vCPUs (AMD EPYC, Intel Xeon).", "r²SCAN relaxation, 128 runs (166 atoms): 111 to 739 s each on 16 vCPUs (AMD EPYC, Intel Xeon).", "HSE06 single point, 4 runs (166 atoms): 415 to 2,049 s each on 16 vCPUs (AMD EPYC, Intel Xeon)."]}